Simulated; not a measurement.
{"capacitor": "A film of polar (Pca2₁) Hf₀.₅Zr₀.₅O₂ (001), 8 cation planes thick, at the polar bulk's lattice, between IrAl(110) electrodes", "model": "It's a periodic stack at 0 K, which starts as one domain with abrupt, coherent interfaces, though the search may move their outermost anions. One slab of the electrode joins the film's top to the next image's bottom, which shorts the capacitor. The cell's area is 79.2 Å², each plane has 6 of the film's cations, and the electrodes are strained onto it. The alloy is one ordered arrangement, with the same composition in every layer, so its gap can differ from a random alloy's. Unless a change is named, the film starts stoichiometric, with each face ending in half of a plane of O, one for each outermost cation. Polarisation is counted from the cubic fluorite's, with every O kept between its two planes of cations.", "method": "Plane-wave PAW DFT in VASP 6.6.1 at 520 eV, with 2 irreducible k-points, Gaussian smearing of 0.15 eV and no spin. For each face the learned potential PET-MAD proposed structures, from a basin-hopping search of the registry and the outermost atoms' places, at one orientation of the electrode. Where it found several low ones, they were ranked by three DFT steps each, in a film of 6 cation planes whose middle was held as in the bulk. The whole stack's atoms and its third cell vector were then relaxed in r²SCAN+rVV10, with PET-MAD proposing the steps. Every other method is a single point on that structure. A barrier is the distance from the Fermi level to the film's band edge, extrapolated to its outermost cations along the straight line of the electrostatic potential at its middle's atoms, whose slope is the field. In a polar (001) fluorite that line is fitted with a tail from each face, which falls to 31% a plane, so its field is the one that the middle would have without the faces' distortions. r²SCAN+rVV10's edges are those of a crystal that repeats the film's middle, on a Γ-centred mesh and without spin–orbit coupling. Each other method's edges are those, moved by its difference from r²SCAN+rVV10 in the bulk. r²SCAN+rVV10, PBEsol, LDA and RPBE, whose gaps are too small, are each self-consistent in the whole stack, as is TASK, whose gap is wider. The values with HSE06's edges keep r²SCAN+rVV10's potential and Fermi level in the stack. The polarisation is the Berry phase of the crystal that repeats the middle, and the displacement field adds the electrons' response to the film's field, by PBEsol's optical permittivity. A layer's offset is null where it lacks a fifth or more of the bulk's anions. A contact is a pair within 1.2 times the sum of its covalent radii, and isn't a bond where anions lie between two metals.", "known_errors": "These ideal interfaces miss our marks against measured ones, which are rough, oxidised and full of defects. Our 52 barriers with HSE06's edges are a mean of 0.6 eV (28%) off, counting three that we couldn't calculate as wholly wrong, and their changes between electrodes 0.47 eV (94%), with 71% of signs right. In GaN the Fermi level always came out too near the valence band, by up to 1.2 eV. In our own tests, HSE06 in the whole stack differed from its edges alone by a mean of 0.15 eV, and by up to 0.7 (25%). An electrode twice as thick moved two stacks' barriers by up to 0.07 eV (3%), and Quantum ESPRESSO matched VASP's PBEsol barriers to a mean of 0.01 eV (under 1%). The barriers' changes on switching also miss our mark. Eight are a mean of 0.7 eV (130%) from measured ones, which is worse than guessing no change. SrRuO₃'s screening length on BaTiO₃ is 2.1 and 3.4 times two measured ones. An electrode twice as thick moved two stacks' changes by 0.05 eV (14 and 10%). Faces of nearly the same energy can have very different barriers, and the search can miss a lower one. Between HfO₂, Hf₀.₅Zr₀.₅O₂ and ZrO₂ on one electrode, beyond the usual shift between those films, 30% of the barriers differed by over 0.25 eV (14% of their mean), and the worst by 2.5 eV, which can reverse the change on switching. So such a difference may come from the face that was found, and not from the film or electrode.", "numerical_checks": "The relaxation took 8 DFT points, and left a largest force of 0.030 eV/Å. With the faces' tails fitted, r²SCAN+rVV10's voltage across the film, as the top's barrier less the bottom's, is 0.27 V, where a plain line gives -0.01. A single point with spin ended with no moment over 0.05 µB. A finer k-mesh moves PBEsol's barriers by up to 0.025 eV (0.6% of its gap), and the voltage across the film from 0.280 to 0.241 V (by 14%).", "the_film's_bulk": {"lattice": "stress-free", "atoms_in_its_cell": 12, "that_cell's_r²SCAN+rVV10_edges_A": [5.245, 5.035, 5.057], "angles_deg": [90.0, 90.0, 90.0], "gaps_eV": {"r²SCAN+rVV10": 4.59, "PBEsol": 4.03, "LDA": 3.97, "RPBE": 4.14, "TASK": 5.33, "HSE06": 5.75}, "the_polar_phase's_r²SCAN+rVV10_polarisation_across_the_film_uC_per_cm2": 54.7, "its_PBEsol_optical_permittivity": 5.22}, "the_electrodes": {"crystal": "CsCl-type IrAl", "face": "IrAl(110)", "r²SCAN+rVV10_bulk_a_b_c_A": [2.99, 2.99, 2.99], "principal_strains_to_fit_the_film_percent": [3.1, 1.3], "atomic_planes": 5, "atoms_in_its_first_plane": {"Al": 6, "Ir": 6}}, "on_switching": {"about": "The downward state is the upward one inverted. Each polarity has its own lowest interfaces, so these include any change in their bonding or registry, which a real electrode may not follow. The effective screening length is ε₀ times the barrier's change over the displacement field's, and is negative where that bonding outweighs the imperfect screening.", "either_electrode": {"electron_barrier_with_the_polarisation_pointing_away_less_towards_it_eV": {"r²SCAN+rVV10": -0.27, "PBEsol": -0.28, "LDA": -0.27, "RPBE": -0.29, "TASK": -0.28, "the_methods_agree_in_sign": "yes", "PBEsol_on_a_finer_k-mesh": -0.24}, "r²SCAN+rVV10_effective_screening_length_A": -0.021}}, "polarised_upwards": {"outcome": "It stays polar, with 104% of the bulk's polarisation across its middle.", "between_the_outermost_cation_planes_A": 17.58, "barriers_at_the_bottom_and_top_eV": {"HSE06's edges on r²SCAN+rVV10's line-up": {"for_electrons": [2.56, 2.83], "for_holes": [3.23, 2.96]}, "r²SCAN+rVV10": {"for_electrons": [2.14, 2.4], "for_holes": [2.49, 2.22]}, "PBEsol": {"for_electrons": [1.81, 2.09], "for_holes": [2.25, 1.97]}, "LDA": {"for_electrons": [1.74, 2.01], "for_holes": [2.27, 1.99]}, "RPBE": {"for_electrons": [1.88, 2.17], "for_holes": [2.29, 2.0]}, "TASK": {"for_electrons": [2.53, 2.8], "for_holes": [2.83, 2.56]}, "PBEsol_on_a_finer_k-mesh": {"for_electrons": [1.82, 2.06], "for_holes": [2.24, 1.99]}}, "upward_field_in_the_film_MV_per_cm": {"r²SCAN+rVV10": 1.5, "PBEsol": 1.6, "LDA": 1.6, "RPBE": 1.6, "TASK": 1.6}, "r²SCAN+rVV10_in_the_middle": {"upward_polarisation_of_its_structure_at_no_field_uC_per_cm2": 56.7, "upward_displacement_field_uC_per_cm2": 57.4, "strain_across_the_film_percent": -0.2}, "r²SCAN+rVV10_cation_planes_from_the_bottom": {"height_A": [0.0, 2.52, 5.05, 7.58, 10.11, 12.62, 15.13, 17.58], "cations'_offset_above_their_layer's_anions_A": [null, 0.28, 0.3, 0.3, 0.3, 0.31, 0.32, null], "that_offset_in_the_bulk_A": [0.29, 0.29, 0.29, 0.29, 0.29, 0.29, 0.29, 0.29], "states_at_the_Fermi_level_per_eV_and_cation": [0.05, 0.0018, 0.00015, 8.9e-06, 2.1e-05, 0.00027, 0.0038, 0.058], "cations'_mean_Bader_charge_e": [2.54, 2.67, 2.67, 2.67, 2.67, 2.67, 2.67, 2.44]}, "r²SCAN+rVV10_interfaces": {"bottom": {"outermost_cations_to_the_electrode's_first_plane_A": 2.75, "that_plane's_buckling_A": 0.43, "outermost_non-metals'_heights_beyond_those_cations_A": {"O": [1.05, 1.26, 1.26, 1.31, 1.35, 1.42]}, "contacts_from_the_film_to_the_electrode": [{"pair": "O–Al", "per_nm2": 7.6, "shortest_and_mean_A": [1.75, 1.8]}, {"pair": "O–Ir", "per_nm2": 6.3, "shortest_and_mean_A": [2.15, 2.18]}, {"pair": "Zr–Al", "per_nm2": 5.0, "shortest_and_mean_A": [2.94, 3.14]}, {"pair": "Hf–Al", "per_nm2": 6.3, "shortest_and_mean_A": [2.97, 3.24]}, {"pair": "Zr–Ir", "per_nm2": 6.3, "shortest_and_mean_A": [2.99, 3.29]}, {"pair": "Hf–Ir", "per_nm2": 6.3, "shortest_and_mean_A": [3.0, 3.33]}], "Bader_charge_of_the_electrode's_nearer_half_e_per_nm2": 3.64, "outermost_non-metals'_mean_Bader_charges_e": {"O": -1.39}, "search": "PET-MAD relaxed 192 structures, and DFT tried 4. In J/m² over the chosen one they had 0.00, 0.01, 0.07, 0.00 in r²SCAN+rVV10, roughly, and 0.00, 0.01, 0.04, 0.05 on PET-MAD."}, "top": {"outermost_cations_to_the_electrode's_first_plane_A": 2.55, "that_plane's_buckling_A": 0.53, "outermost_non-metals'_heights_beyond_those_cations_A": {"O": [-0.11, 0.28, 0.44, 0.48, 0.56, 0.64]}, "contacts_from_the_film_to_the_electrode": [{"pair": "O–Al", "per_nm2": 3.8, "shortest_and_mean_A": [1.83, 1.89]}, {"pair": "O–Ir", "per_nm2": 2.5, "shortest_and_mean_A": [2.11, 2.16]}, {"pair": "Zr–Ir", "per_nm2": 7.6, "shortest_and_mean_A": [2.76, 3.16]}, {"pair": "Hf–Ir", "per_nm2": 5.0, "shortest_and_mean_A": [2.84, 2.99]}, {"pair": "Zr–Al", "per_nm2": 6.3, "shortest_and_mean_A": [2.91, 3.1]}, {"pair": "Hf–Al", "per_nm2": 7.6, "shortest_and_mean_A": [2.93, 3.17]}], "Bader_charge_of_the_electrode's_nearer_half_e_per_nm2": -0.84, "outermost_non-metals'_mean_Bader_charges_e": {"O": -1.34}, "search": "PET-MAD relaxed 192 structures, and DFT tried 4. In J/m² over the chosen one they had 0.00, 0.05, 0.12, 0.03 in r²SCAN+rVV10, roughly, and 0.00, 0.05, 0.06, 0.09 on PET-MAD."}}, "r²SCAN+rVV10_structure": {"formula": "O96Hf24Zr24Al30Ir30", "cell_A": [[5.245, 0.0, 0.0], [0.005, 15.105, 0.0], [0.031, 7.238, 31.252]], "only_these_atoms_are_printed": "those from 0.7 Å inside the outermost cations' planes to 3.7 Å outside", "atoms_x_y_z_A": "Ir 4.66 13.91 -2.97; Ir 1.18 1.27 -2.89; Ir 2.81 11.54 -2.86; Al 1.93 6.40 -2.75; Al 0.12 3.87 -2.75; Al 3.65 1.39 -2.75; Ir 2.83 3.78 -2.74; Al 3.81 8.78 -2.73; Ir 1.05 8.83 -2.71; Ir 4.52 6.27 -2.68; Al 0.33 11.35 -2.66; Al 2.06 14.04 -2.54; O 4.81 1.42 -1.42; O 4.33 11.46 -1.35; O 0.79 13.62 -1.31; O 1.16 3.87 -1.26; O 3.39 14.22 -1.26; O 3.37 9.08 -1.05; Zr 2.57 12.56 -0.06; Hf 5.09 15.02 -0.02; Hf 5.12 5.04 -0.02; Zr 2.45 2.56 -0.01; Hf 4.98 9.98 0.03; Zr 2.51 7.63 0.06; O 3.39 5.94 0.70; Hf 0.17 12.67 17.44; O 2.17 12.20 17.47; Hf 0.13 2.45 17.48; Zr 2.76 10.25 17.60; Zr 2.78 14.81 17.61; Zr 2.89 4.84 17.66; Hf 0.24 7.58 17.70; O 4.83 10.80 17.87; O 4.66 5.79 18.02; O 1.49 1.16 18.06; O 1.95 6.52 18.14; O 4.07 1.12 18.22; Al 5.20 10.91 19.77; Al 1.92 6.25 20.01; Al 3.91 1.09 20.04; Ir 4.63 13.50 20.04; Ir 1.31 1.04 20.16; Ir 2.88 3.67 20.17; Ir 4.51 6.16 20.20; Al 2.00 13.51 20.22; Al 0.26 3.65 20.22; Ir 1.01 8.66 20.23; Al 3.65 8.60 20.24; Ir 2.69 10.98 20.30"}}, "run_times": ["r²SCAN+rVV10 relaxation of the film's bulk crystal in VASP (12 atoms): 974 s on 32 vCPUs (AMD EPYC).", "r²SCAN+rVV10, PBEsol, LDA, RPBE, TASK band edges of the film's bulk crystal in VASP (12 atoms): 110 s on 32 vCPUs (AMD EPYC).", "HSE06 band edges of the film's bulk crystal in VASP (12 atoms): 2,856 s on 32 vCPUs (AMD EPYC).", "r²SCAN+rVV10 Berry phases and PBEsol optical permittivity of the film's bulk crystal in VASP (12 atoms): 1,084 s on 32 vCPUs (AMD EPYC).", "r²SCAN+rVV10 relaxation of an electrode's bulk crystal in VASP (2 atoms): 121 s on 16 vCPUs (AMD EPYC).", "search for an interface's structure with the learned potential PET-MAD, 2 runs (132 atoms): 449 to 918 s each on 32 vCPUs (AMD EPYC, Intel Xeon).", "first relaxation of a capacitor with the learned potential PET-MAD, 8 runs (168 to 204 atoms): 16 to 25 s each on 8 vCPUs (AMD EPYC, Intel Xeon).", "r²SCAN+rVV10 relaxation of a capacitor in VASP, with steps from PET-MAD, 9 runs (168 to 204 atoms): 1,767 to 6,249 s each on 32 vCPUs (AMD EPYC).", "r²SCAN+rVV10 single point of a capacitor in VASP, with Bader charges by critic2 (204 atoms): 1,375 s on 32 vCPUs (Intel Xeon).", "PBEsol, LDA, RPBE single points of a capacitor in VASP (204 atoms): 1,622 s on 32 vCPUs (AMD EPYC).", "PBEsol single point of a capacitor in VASP (204 atoms): 1,572 s on 32 vCPUs (Intel Xeon).", "r²SCAN+rVV10 single point of a capacitor with spin in VASP (204 atoms): 2,742 s on 32 vCPUs (AMD EPYC).", "TASK single point of a capacitor in VASP (204 atoms): 1,522 s on 32 vCPUs (AMD EPYC).", "r²SCAN+rVV10 band edges and Berry phase of a crystal that repeats the film's middle in VASP (12 atoms): 137 s on 32 vCPUs (AMD EPYC)."]}